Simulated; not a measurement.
{"material": "amorphous SiO₂/largely crystalline HfO₂ with an oxide layer of 50% Gd and 50% Ge", "family": "dipole layers between amorphous silica and largely crystalline hafnia", "design": {"dopant": "Ge", "codopant": "Gd", "share": 50}, "added_cations_1e14_per_cm2": {"Gd": 3.63, "Ge": 3.63}, "method": "Learned potentials made this structure. NEP89 quenched the two films, and PET-MAD relaxed them, and then, with every mass set to 25 u, melted the middle of the stack at 5000 K, held it at 3200 K for 4.5 ps, cooled it to 1400 K in 9 ps and then to 100 K, and relaxed it. r²SCAN in VASP at 420 eV (PAW, Γ point, dipole correction) then relaxed it for up to 12 steps, towards 0.12 eV/Å. Atoms tagged 0 stayed where the potentials put them, and those tagged 2 moved as one body. A threshold shift is the vacuum step of a blank, which is the same stack with a layer of HfO₂, less this stack's. The learned potential is poor for open 4f shells, so it melted Y in place of Gd, and only the DFT relaxation tells the two apart. There Gd is trivalent, with its 4f electrons held in the core, so their levels are left out of the gap. Our DFT code has no PAW file of Eu, Gd or Yb with 4f in the core, so VASP calculated these cells. The undoped ones are our DFT code's.", "check_against_measurements": "This method missed its check: for six elements, differences between mean shifts were 0.32 V off, where 0.25 was allowed and predicting no change gives 0.44. That supports a large change's direction, and not its size. The other quantities are unchecked. Measured with Gd alone, in other stacks: about −0.35 V from a cap of unknown dose, though +0.11 V without the gate's silicon overlayer (Caraveo-Frescas et al., Applied Physics Letters, 2012). No measured shift was compared for Ge.", "limits": "There is no silicon channel, gate metal or fixed charge, and the layer was put at the interface by hand. The potentials have no explicit long-range electrostatics. PET-MAD's energies favour large dipoles more than r²SCAN's do, so it probably exaggerates differences between layers. The slab's free faces can set its gap. The melt's height is fixed by an assumed volume for each oxide, which the added thickness mostly repeats.", "note": "This is one small glass. Its step scatters from glass to glass by 0.6 to 1.2 V, depending on the layer, so only the mean of many is a prediction. A state's shares are of its weight inside VASP's PAW spheres, and another division would give other shares.", "zero_of_the_shifts": "The blank only adds HfO₂ to HfO₂, which should shift nothing, yet its vacuum step lies 0.26 ± 0.05 V from that of the stack with no layer, for an unknown cause. So the zero of these shifts is unsure by about that much, and those from the blank were mostly more negative than the measured ones.", "threshold_shift_of_all_cells_V": {"mean": -0.28, "standard_error": 0.069, "cells": 125, "mean_from_the_stack_with_no_layer": -0.024}, "r2SCAN": {"vacuum_step_hafnia_less_silica_eV": -0.517, "slab_gap_eV": 3.992, "highest_filled_state_shares": {"O": 0.94, "Si": 0.0, "Hf": 0.06, "Gd": 0.0, "Ge": 0.0}, "lowest_empty_state_shares": {"O": 0.43, "Si": 0.07, "Hf": 0.18, "Gd": 0.03, "Ge": 0.28}, "threshold_shift_V": -1.41, "largest_force_left_eV_per_angstrom": 0.26, "dopants": {"Gd": {"effective_coordination_number": 5.5, "oxygen_bond_angstrom": 2.298, "share_of_its_oxygens_on_Si": 0.47, "share_of_its_oxygens_on_Hf": 0.53}, "Ge": {"effective_coordination_number": 4.23, "oxygen_bond_angstrom": 1.801, "share_of_its_oxygens_on_Si": 0.39, "share_of_its_oxygens_on_Hf": 0.61}}, "Si_O_Si_bridges": 40, "oxygens_on_one_Si": 16, "O_O_bonds": 0}, "structure_from_the_learned_potentials": {"cell_angstrom": [10.5, 10.5, 29.0], "elements": "O O O O Si O O Si Si Si O O Si O O O O Si Si O O O O O Si Si O Si O O O O O Si Si Si O Si Si Si Si O O O O O O Si O O O O O O O O O O Si Si Si O O Si O O Si O O O Si O O O O O Hf O O Hf O O O O Hf O O O O O O O Hf O Hf O Hf O O Hf O O Hf Hf Hf Hf O Hf Hf O O Hf O O Hf O O O O O O Hf Hf O Hf O O O O O Hf Hf Hf O O Hf O Hf O O Hf O O O O O O O Gd O Gd O O O Ge O Ge O O O Ge Gd O Ge Gd O", "tags": "1011010000011000100100010110010101111111100011011001010111101110100100012111122221221221111122111222111211122112121221212111211212122222122112221111111111111111111111", "positions_angstrom": [[8.593, 6.634, 17.911], [8.428, 9.501, 7.28], [1.148, 2.635, 9.49], [8.114, 4.483, 15.586], [6.46, 1.243, 5.804], [8.656, 4.743, 12.736], [7.334, 5.438, 5.521], [0.918, 10.482, 6.318], [5.293, 10.36, 8.049], [8.407, 6.592, 5.979], [3.147, 2.494, 5.887], [2.238, 6.689, 10.242], [7.454, 8.021, 11.135], [2.041, 4.934, 5.857], [6.105, 4.55, 7.771], [6.341, 0.931, 7.396], [5.203, 10.34, 9.686], [0.314, 2.493, 8.131], [7.405, 8.448, 7.976], [2.137, 9.582, 9.838], [0.814, 1.424, 7.041], [8.409, 8.034, 5.149], [5.873, 8.886, 7.587], [4.591, 5.48, 9.697], [0.693, 5.272, 6.725], [6.403, 0.212, 10.751], [5.927, 1.417, 11.728], [3.574, 0.929, 5.932], [9.287, 2.164, 8.524], [4.982, 2.932, 9.894], [3.861, 0.274, 7.408], [1.37, 0.252, 14.484], [2.281, 0.068, 5.42], [0.684, 9.395, 9.101], [1.778, 9.615, 13.419], [0.609, 6.846, 14.467], [4.048, 2.949, 12.71], [0.792, 6.539, 9.501], [9.053, 1.191, 9.812], [8.355, 3.875, 14.086], [2.359, 10.357, 11.217], [7.872, 6.982, 7.471], [10.147, 10.115, 5.37], [5.003, 0.852, 5.134], [8.83, 7.442, 11.826], [0.08, 7.972, 9.535], [0.218, 3.897, 7.39], [5.23, 2.875, 11.548], [2.786, 1.375, 10.921], [9.927, 5.966, 5.954], [1.153, 6.205, 7.953], [0.906, 10.195, 12.087], [7.592, 0.254, 5.144], [3.165, 9.699, 12.505], [3.555, 4.084, 7.898], [6.094, 4.215, 11.848], [6.971, 9.498, 11.697], [6.258, 6.972, 11.343], [1.848, 2.711, 10.921], [6.264, 4.364, 6.139], [3.353, 5.644, 10.686], [10.163, 0.013, 9.592], [10.349, 5.544, 10.409], [4.898, 4.13, 8.811], [9.24, 1.781, 11.275], [6.743, 2.852, 5.689], [3.355, 4.049, 6.272], [1.152, 2.776, 12.379], [0.94, 9.397, 7.522], [4.732, 4.597, 5.584], [8.635, 9.6, 5.671], [7.625, 8.324, 9.562], [4.711, 9.622, 22.051], [8.735, 9.624, 17.914], [3.893, 4.848, 14.537], [0.595, 2.612, 19.383], [2.461, 4.288, 13.346], [7.48, 0.875, 23.81], [2.182, 9.62, 21.844], [0.94, 2.622, 23.433], [7.48, 7.878, 23.822], [4.742, 2.324, 18.942], [7.48, 4.371, 23.816], [5.036, 4.376, 23.859], [4.531, 0.804, 17.596], [5.036, 7.87, 23.861], [4.715, 2.624, 22.045], [8.875, 8.0, 20.158], [3.356, 7.958, 20.141], [9.628, 2.873, 14.391], [3.384, 4.36, 20.292], [2.576, 1.548, 17.797], [6.185, 2.623, 23.439], [9.958, 9.621, 22.053], [3.112, 5.168, 16.468], [6.392, 6.108, 14.035], [7.69, 6.205, 19.663], [5.038, 0.874, 23.861], [7.431, 6.131, 21.861], [6.183, 9.622, 23.442], [8.613, 0.811, 20.218], [1.577, 6.065, 15.472], [1.849, 1.583, 15.973], [0.935, 6.123, 23.435], [2.545, 2.655, 19.522], [5.011, 8.101, 18.23], [10.436, 1.134, 16.739], [3.597, 7.872, 22.33], [6.179, 6.123, 23.442], [0.761, 6.395, 19.059], [3.138, 0.695, 20.202], [8.844, 7.874, 22.344], [3.884, 5.92, 12.21], [7.43, 9.624, 21.857], [6.056, 3.493, 18.123], [4.714, 6.124, 22.042], [10.292, 4.376, 23.864], [9.546, 6.978, 14.656], [2.233, 7.876, 23.808], [6.147, 5.218, 19.022], [9.96, 6.126, 22.049], [2.57, 6.022, 19.53], [7.575, 9.626, 19.62], [3.829, 1.117, 15.655], [3.6, 4.374, 22.327], [8.781, 4.518, 20.252], [3.501, 9.541, 18.11], [2.186, 2.625, 21.844], [6.389, 7.858, 19.68], [2.233, 4.369, 23.801], [10.193, 7.913, 18.47], [3.602, 0.873, 22.328], [8.848, 4.374, 22.342], [10.293, 0.874, 23.862], [9.962, 2.626, 22.05], [0.938, 9.62, 23.434], [5.998, 7.762, 16.662], [8.85, 0.874, 22.339], [2.233, 0.87, 23.798], [3.587, 6.611, 17.83], [9.233, 2.657, 19.711], [2.184, 6.129, 21.849], [10.291, 7.871, 23.866], [7.435, 2.628, 21.855], [0.901, 9.304, 19.304], [8.819, 0.042, 15.035], [6.148, 1.853, 16.649], [1.402, 8.17, 13.914], [7.656, 6.632, 15.767], [4.929, 4.192, 16.671], [9.959, 1.189, 13.131], [2.028, 3.322, 15.104], [5.968, 10.114, 18.526], [0.736, 5.831, 13.039], [9.738, 10.011, 16.44], [2.574, 4.203, 10.969], [5.709, 5.813, 12.526], [2.361, 4.296, 18.061], [8.053, 2.891, 18.141], [0.205, 8.589, 16.582], [2.525, 9.575, 19.751], [8.311, 2.068, 16.106], [7.555, 0.636, 9.716], [9.711, 5.925, 12.028], [5.086, 2.871, 14.863], [7.142, 2.766, 14.05]]}, "structure_after_r2SCAN": {"cell_angstrom": [10.5, 10.5, 29.0], "elements": "O O O O Si O O Si Si Si O O Si O O O O Si Si O O O O O Si Si O Si O O O O O Si Si Si O Si Si Si Si O O O O O O Si O O O O O O O O O O Si Si Si O O Si O O Si O O O Si O O O O O Hf O O Hf O O O O Hf O O O O O O O Hf O Hf O Hf O O Hf O O Hf Hf Hf Hf O Hf Hf O O Hf O O Hf O O O O O O Hf Hf O Hf O O O O O Hf Hf Hf O O Hf O Hf O O Hf O O O O O O O Gd O Gd O O O Ge O Ge O O O Ge Gd O Ge Gd O", "tags": "1011010000011000100100010110010101111111100011011001010111101110100100012111122221221221111122111222111211122112121221212111211212122222122112221111111111111111111111", "positions_angstrom": [[9.5, 6.922, 17.776], [8.428, 9.501, 7.28], [1.149, 2.689, 9.486], [8.277, 4.518, 15.602], [6.46, 1.243, 5.804], [8.971, 4.847, 12.861], [7.334, 5.438, 5.521], [0.918, 10.482, 6.318], [5.293, 10.36, 8.049], [8.407, 6.592, 5.979], [3.147, 2.494, 5.887], [2.346, 6.786, 10.158], [7.433, 7.95, 11.165], [2.041, 4.934, 5.857], [6.105, 4.55, 7.771], [6.341, 0.931, 7.396], [5.221, 10.39, 9.691], [0.314, 2.493, 8.131], [7.405, 8.448, 7.976], [2.224, 9.687, 9.741], [0.814, 1.424, 7.041], [8.409, 8.034, 5.149], [5.873, 8.886, 7.587], [4.688, 5.537, 9.634], [0.693, 5.272, 6.725], [6.432, 0.183, 10.787], [6.042, 1.436, 11.764], [3.574, 0.929, 5.932], [9.287, 2.164, 8.524], [5.175, 3.012, 9.931], [3.861, 0.274, 7.408], [2.164, 0.329, 14.458], [2.281, 0.068, 5.42], [0.739, 9.442, 9.109], [2.278, 9.757, 13.293], [1.16, 6.937, 14.222], [4.134, 2.953, 12.629], [0.875, 6.585, 9.489], [9.092, 1.209, 9.832], [8.879, 3.938, 14.198], [2.601, 10.506, 11.053], [7.872, 6.982, 7.471], [10.147, 10.115, 5.37], [5.003, 0.852, 5.134], [8.898, 7.489, 11.804], [0.165, 8.02, 9.573], [0.218, 3.897, 7.39], [5.375, 2.914, 11.566], [2.956, 1.531, 10.727], [9.927, 5.966, 5.954], [1.153, 6.205, 7.953], [1.254, 10.395, 12.097], [7.592, 0.254, 5.144], [3.543, 9.83, 12.22], [3.555, 4.084, 7.898], [6.259, 4.15, 12.182], [6.911, 9.427, 11.712], [6.327, 6.826, 11.454], [1.991, 2.845, 10.835], [6.264, 4.364, 6.139], [3.469, 5.759, 10.627], [10.225, 0.051, 9.619], [10.434, 5.575, 10.368], [4.898, 4.13, 8.811], [9.326, 1.862, 11.254], [6.743, 2.852, 5.689], [3.355, 4.049, 6.272], [1.386, 2.942, 12.336], [0.94, 9.397, 7.522], [4.732, 4.597, 5.584], [8.635, 9.6, 5.671], [7.565, 8.276, 9.574], [5.669, 9.95, 21.841], [9.59, 9.87, 17.728], [4.617, 4.976, 14.181], [1.466, 2.987, 19.236], [2.805, 4.426, 13.318], [8.438, 1.204, 23.601], [3.14, 9.948, 21.635], [1.898, 2.95, 23.223], [8.438, 8.206, 23.613], [5.623, 2.798, 18.694], [8.438, 4.699, 23.607], [5.995, 4.704, 23.65], [5.354, 1.129, 17.556], [5.994, 8.198, 23.652], [5.673, 2.952, 21.836], [9.75, 8.3, 19.991], [4.274, 8.256, 19.943], [10.295, 3.197, 14.573], [4.313, 4.708, 20.09], [3.408, 1.886, 17.672], [7.143, 2.951, 23.23], [10.916, 9.95, 21.844], [3.888, 5.4, 16.256], [6.777, 6.445, 14.09], [8.541, 6.516, 19.463], [5.996, 1.203, 23.652], [8.389, 6.459, 21.652], [7.142, 9.95, 23.233], [9.548, 1.102, 20.02], [2.307, 6.015, 14.938], [2.689, 1.702, 15.869], [1.893, 6.451, 23.226], [3.419, 3.015, 19.352], [5.842, 8.439, 18.091], [11.32, 1.209, 16.625], [4.555, 8.2, 22.121], [7.137, 6.451, 23.233], [1.636, 6.684, 19.025], [4.118, 1.029, 19.976], [9.802, 8.202, 22.134], [3.936, 5.991, 12.168], [8.388, 9.952, 21.648], [6.944, 3.835, 17.703], [5.672, 6.452, 21.833], [11.25, 4.704, 23.654], [10.153, 7.087, 14.675], [3.191, 8.204, 23.599], [7.102, 5.64, 18.452], [10.918, 6.454, 21.84], [3.477, 6.338, 19.328], [8.459, 9.933, 19.464], [4.636, 1.248, 15.574], [4.558, 4.702, 22.118], [9.634, 4.842, 20.048], [4.333, 9.845, 17.951], [3.145, 2.953, 21.635], [7.273, 8.167, 19.497], [3.191, 4.697, 23.592], [11.076, 8.152, 18.375], [4.56, 1.201, 22.118], [9.806, 4.703, 22.133], [11.251, 1.202, 23.652], [10.92, 2.954, 21.84], [1.896, 9.948, 23.225], [6.825, 8.304, 16.508], [9.808, 1.202, 22.13], [3.191, 1.198, 23.589], [4.441, 6.903, 17.555], [10.093, 2.976, 19.549], [3.142, 6.457, 21.639], [11.249, 8.199, 23.657], [8.393, 2.956, 21.646], [1.779, 9.605, 19.141], [9.675, 0.066, 14.902], [6.898, 2.058, 16.494], [1.91, 8.285, 13.718], [8.217, 6.853, 15.706], [5.562, 4.356, 16.371], [10.285, 1.465, 13.076], [2.824, 3.486, 15.099], [6.806, 10.462, 18.477], [1.01, 5.987, 12.809], [10.68, 10.085, 16.264], [2.728, 4.297, 10.811], [5.764, 5.823, 12.852], [3.178, 4.667, 17.901], [8.875, 3.101, 18.007], [1.131, 8.664, 16.47], [3.402, 9.897, 19.605], [9.073, 1.961, 16.131], [7.618, 0.585, 9.778], [9.881, 6.035, 11.991], [5.801, 2.919, 14.61], [8.002, 2.554, 13.974]]}, "run_times": ["melt and quench of 2 cells with the learned potential PET-MAD, 64 runs (166 atoms): 2,104 to 4,694 s each on 4 vCPUs (AMD EPYC, Intel Xeon).", "r²SCAN relaxation in VASP, 128 runs (166 atoms): 551 to 18,823 s each on 16 vCPUs (AMD EPYC, Intel Xeon).", "HSE06 single point in VASP, 4 runs (166 atoms): 1,430 to 2,333 s each on 16 vCPUs (AMD EPYC, Intel Xeon)."]}